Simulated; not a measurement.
{"formula": "ScSe2", "space_group": "C2/m", "property": "point defect", "of": {"defect": "O on Se's site", "site": ["Se", "4i", 0.1872, 0, 0.7228]}, "method": {"name": "HSE06 supercell at one k-point, with the atoms held where r²SCAN left them after a search in PBEsol, and corrected for its size", "program": "VASP 6.6.1, with our DFT code for the band gap and the permittivities, and pydefect 0.10.1 for the correction"}, "notes": ["VASP then ran HSE06 on one of the defect's structures and on the perfect cell, with the atoms held. Those are the states that were stable in r²SCAN or might become so, and the hybrid hasn't tested any other charge. The valence-band top is the perfect cell's highest level, moved by r²SCAN's step from its k-point to the true top, and the gap of 0.9 eV is HSE06's by our DFT code.", "An electron that might trap itself beside it wasn't sought. Only the nearest neighbours are listed, so longer bonds may be left out."], "caution": "The crystal's structure or ground state is in some doubt; see the notes after the results.", "values": {"host_band_gap_eV": 0.9, "stable_charges": [0], "transition_levels": []}, "structure": {"cell": {"a": 14.258, "b": 3.891, "c": 5.368, "beta": 99.61}, "sites": [["Sc", "4i", 0.1761, 0, 0.2168], ["Se", "4i", 0.1872, 0, 0.7228], ["Se", "4i", 0.459, 0, 0.7884]], "relaxed_in": "r²SCAN", "starting_structure": "a calculated one from the Alexandria database"}, "ground_state": {"method": "r²SCAN", "program": "our DFT code", "energy_above_hull_meV_per_atom": 58, "magnetic_order": "none"}, "notes_on_the_results": {"notes": ["Charges from +2 to −2 were calculated, in a supercell of 48 atoms whose images lie 9.5 Å apart. There, at one mean-value k-point, away from Γ, VASP relaxed 19 defect structures with PBEsol, and then, with r²SCAN, the best at each charge that the defect held. A relaxation stops, often at its first step in the second functional, once it is predicted to gain under 4 meV more in the first or 8 meV in the second, and that gain is counted. One that runs out of steps may have up to 50 meV left. The size correction (after Kumagai and Oba) uses a static permittivity of 12 to 24 by axis. Of two sites it is on the one that is lowest at a charge of 0, by 0.90 eV in PBEsol. Its other charges were started only there, and on another site its levels may differ.", "The defect is neutral at every Fermi level, with no level found in the gap. No positive state was found to be stable in the gap. No negative state was found to be stable in the gap.", "Counting from the valence-band top, the study from r²SCAN's energies, in the same gap, has no level in the gap.", "At a charge of 0, it has 3 Sc at 2.02 to 2.05 Å, where Se had 4 Sc at 2.68 to 2.73 Å (of which 1 Sc is now 3.80 Å away), and lies 1.0 Å off the site.", "The remaining notes are on the crystal's structure and ground state.", "In r²SCAN, a gap as narrow as this crystal's is often half the real one, or less."], "on_the_method": {"known_error": "This sort of defect wasn't checked systematically, but donors' levels deeper than 0.1 eV were 0.3 eV from measured ones on average, and anion vacancies' 0.5 eV."}}, "run_times": {"this_property": ["Our DFT code, r²SCAN single point (6 atoms, 72 k-points): 6 s on 4 vCPUs (AMD EPYC).", "Our DFT code, HSE06 single point with band energies (6 atoms, 135 k-points, bands at 6 k-points): 2.0 min on 16 vCPUs (AMD EPYC).", "Our DFT code, r²SCAN single point with band energies (6 atoms, 144 k-points, bands at 4 k-points): 7 s on 4 vCPUs (AMD EPYC).", "Our DFT code, r²SCAN DFPT Γ-point phonons, permittivity and Born charges with their ground state (6 atoms, 162 k-points, further k-points of its own for the field's response): 33 s on 16 vCPUs (AMD EPYC).", "pydefect, finite-size charge corrections, 23 runs: 2 to 4 s each on 4 vCPUs (AMD EPYC), summing to 69 s.", "Its runs, timed or not, include those on the perfect crystal, and the semilocal search for the defect's structures."]}}